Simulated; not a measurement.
{"formula": "Sr2V2O7", "space_group": "P-1", "property": "Seebeck coefficient against doping and temperature", "of": {"carriers": "electrons"}, "method": {"name": "Boltzmann equation at a constant relaxation time, on HSE06's bands with spin–orbit coupling, as our own script fitted them to its levels and r²SCAN's", "program": "The DFT code and BoltzTraP2 26.3.1", "known_error": "In our only tests with gaps over 1 eV in r²SCAN, on three oxides and TiCoSb, whose gaps reach 2.2 eV, it fell short of all 14 measured coefficients, typically by a third. Our checks add no k-points between the lines that a note describes, so a value can occasionally be off by several times what they show, above all where many bands cross near an edge, as in a supercell."}, "notes": ["Each mass is that of one parabolic band with as many electrons and the same conductivity or Seebeck coefficient.", "The values without an axis are for grains of all orientations side by side. In so low a symmetry the axes are the conductivity's principal ones, which are found anew at each doping and temperature.", "While one sign of carrier conducts, the coefficient depends on how the relaxation time changes with energy, and not on its length. The second set of values has scattering in proportion to the density of states, which in doped crystals missed measurements by more, nearly always falling short, and sometimes had the wrong sign.", "Doping only moves the Fermi level in the static crystal's bands, which is crude at 10²¹ per cm³. Phonon drag and polarons are left out, and whether the crystal can be so doped or so heated isn't calculated.", "The remaining notes are on the crystal's structure and ground state.", "In our tests on thirteen oxides of pentavalent V, the gap in r²SCAN was from 13% narrower than the measured one to 30% wider, and more often wider."], "caution": "Some of these results are doubtful; see the notes after them.", "values": {"net_doping_per_cm3": [1e+18, 1e+19, 1e+20, 1e+21], "seebeck_coefficient_microvolt_per_K": {"300 K": [-721, -522, -324, -125], "600 K": [-779, -581, -383, -185], "900 K": [-817, -619, -420, -222]}, "seebeck_coefficient_with_scattering_by_density_of_states_microvolt_per_K": {"300 K": [-706, -508, -309, -106], "600 K": [-758, -559, -360, -160], "900 K": [-794, -595, -397, -197]}, "seebeck_coefficient_by_axis_microvolt_per_K": {"best conducting": {"300 K": [-710, -512, -312, -109], "600 K": [-761, -563, -364, -164], "900 K": [-797, -598, -400, -200]}, "second": {"300 K": [-769, -571, -373, -181], "600 K": [-819, -620, -422, -221], "900 K": [-846, -648, -449, -249]}, "third": {"300 K": [-742, -544, -346, null], "600 K": [null, null, null, null], "900 K": [null, null, null, null]}}, "conductivity_over_relaxation_time_1e18_per_ohm_m_s": {"300 K": [0.0027, 0.027, 0.26, 2.2], "600 K": [0.0015, 0.015, 0.15, 1.3], "900 K": [0.00097, 0.0096, 0.096, 0.87]}, "conductivity_over_relaxation_time_by_axis_1e18_per_ohm_m_s": {"best conducting": {"300 K": [0.0064, 0.064, 0.62, 4.9], "600 K": [0.0032, 0.032, 0.31, 2.6], "900 K": [0.0018, 0.018, 0.18, 1.6]}, "second": {"300 K": [0.0011, 0.011, 0.11, 1.1], "600 K": [0.0009, 0.009, 0.09, 0.86], "900 K": [0.00067, 0.0067, 0.067, 0.64]}, "third": {"300 K": [0.00062, 0.0061, 0.06, null], "600 K": [null, null, null, null], "900 K": [null, null, null, null]}}, "fermi_level_above_the_conduction_band_bottom_eV": {"300 K": [-0.18, -0.12, -0.05, 0.02], "600 K": [-0.4, -0.28, -0.16, -0.03], "900 K": [-0.64, -0.46, -0.28, -0.1]}, "conductivity_mass_in_electron_masses": {"300 K": [10, 10, 11, 13], "600 K": [19, 19, 19, 21], "900 K": [29, 29, 30, 32]}, "seebeck_mass_in_electron_masses": {"300 K": [5.8, 5.8, 5.7, 4.8], "600 K": [4.6, 4.6, 4.5, 4.2], "900 K": [4.1, 4.1, 4.1, 3.9]}, "highest_power_factor_over_relaxation_time_1e10_W_per_m_K2_s": {"300 K": 4.1, "600 K": 4.5, "900 K": 4.3}, "doping_at_that_power_factor_per_cm3": {"300 K": 5e+20, "600 K": 9e+20, "900 K": 1e+21}, "seebeck_coefficient_at_that_power_factor_microvolt_per_K": {"300 K": -191, "600 K": -195, "900 K": -222}, "gap_of_these_bands_eV": 5.05}, "structure": {"cell": {"a": 7.052, "b": 7.1, "c": 12.979, "alpha": 99.2, "beta": 93.59, "gamma": 90.88}, "sites": [["Sr", "2i", 0.0751, 0.3421, 0.3444], ["Sr", "2i", 0.2472, 0.7336, 0.1535], ["Sr", "2i", 0.3291, 0.2859, 0.6389], ["Sr", "2i", 0.3656, 0.8738, 0.8621], ["V", "2i", 0.158, 0.8189, 0.4173], ["V", "2i", 0.165, 0.196, 0.0891], ["V", "2i", 0.2203, 0.3987, 0.8909], ["V", "2i", 0.4453, 0.8023, 0.6133], ["O", "2i", 0.0089, 0.3266, 0.5455], ["O", "2i", 0.0074, 0.8717, 0.8406], ["O", "2i", 0.0495, 0.971, 0.3506], ["O", "2i", 0.0731, 0.2827, 0.9723], ["O", "2i", 0.0742, 0.4341, 0.7887], ["O", "2i", 0.3003, 0.6748, 0.3406], ["O", "2i", 0.3013, 0.3629, 0.1652], ["O", "2i", 0.3026, 0.6586, 0.6706], ["O", "2i", 0.3043, 0.9363, 0.5305], ["O", "2i", 0.309, 0.0093, 0.0533], ["O", "2i", 0.3133, 0.6032, 0.9576], ["O", "2i", 0.3843, 0.3182, 0.4507], ["O", "2i", 0.3912, 0.2526, 0.8405], ["O", "2i", 0.4586, 0.0338, 0.29]], "relaxed_in": "r²SCAN", "starting_structure": "a calculated one from the Materials Project"}, "ground_state": {"method": "r²SCAN", "program": "dft", "energy_above_hull_meV_per_atom": 0, "magnetic_order": "none"}, "notes_on_the_results": {"notes": ["The electrons are so heavy that they may hop rather than move in bands, which the calculation assumes.", "The bands are r²SCAN's, corrected by a fit to HSE06's own levels at 35 k-points. Near the edges the fit misses a point that is left out of it by about 2 meV, on average.", "The bands have a gap of 5.05 eV, against a gap of 3.83 eV in r²SCAN with spin–orbit coupling.", "The sums count the calculated bands' states within 1.2 eV of the band edges, with BoltzTraP2's limit on the Fermi function's argument (fd._FD_XMAX) set to 60. For the second set, our script finds the mean squared velocity at each energy in bins of 0.005 meV, on up to eight randomly shifted k-meshes.", "BoltzTraP2 interpolated the bands from 292 k-points that symmetry leaves distinct, and misses further points near the edges by about 2 meV. The crystal's lattice planes lie up to 12.8 Å apart, so each k-point near a band edge was put on a line of 16 across the zone, at right angles to those planes. As a check, the sums were repeated with lines of half as many, and with a Fourier series that is smoother from one line to the next, each time with other random shifts. That changes the given tables of Seebeck coefficients and conductivities by 4% or less, with a coefficient's size taken as at least 86 μV/K and at most 500. Any that it changes by over 5%, or doesn't give, is null, as is an axis's coefficient wherever its conductivity is. So is any mass or power factor that rests on one, or itself changes by over 10%, or whose best doping isn't settled.", "The highest power factor is sought among the dopings of 10¹⁷ to 10²¹ per cm³ that give the coefficient the carriers' own sign, and leave the Fermi level within 0.5 eV of the gap. At 900 K it is still rising at one of those limits."]}, "run_times": {"this_property": ["r²SCAN+SOC single point with band energies, 3 runs (44 atoms, 18 k-points): from 42 s (bands at 5 k-points) to 2.0 min (bands at 40 k-points) on 16 vCPUs (AMD EPYC), summing to 4.5 min.", "Gaussian-process model of a hybrid's correction to the bands, 3 runs: 1 to 2 s each on 4 vCPUs (AMD EPYC), summing to 5 s.", "HSE06+SOC single point with band energies, 5 runs (44 atoms, 9 k-points, bands at 6 k-points, light settings): 9.6 to 11 min each on 8 vCPUs (AMD EPYC), summing to 51 min.", "r²SCAN+SOC single point with band energies, 7 runs (44 atoms, 18 k-points): from 2.1 min to 7.1 min (both of those: bands at 37 k-points) on 16 vCPUs (Intel Xeon), summing to 31 min.", "BoltzTraP2, band interpolation and Boltzmann transport, 3 runs (44 atoms, 44 bands): from 40 s (148 irreducible k-points) to 64 s (292 irreducible k-points) on 4 vCPUs (AMD EPYC), summing to 2.8 min.", "Together these used 16 vCPU-hours."]}}